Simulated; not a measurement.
{"formula": "SrCd2As2", "space_group": "P-3m1", "property": "Seebeck coefficient against doping and temperature", "of": {"carriers": "electrons"}, "method": {"name": "Boltzmann equation at a constant relaxation time, on HSE06's bands with spin–orbit coupling, as our own script fitted them to its levels and r²SCAN's", "program": "The DFT code and BoltzTraP2 26.3.1", "known_error": "In our tests on 16 doped crystals with gaps under 1 eV in r²SCAN, it missed 66 measured coefficients by 20 μV/K in the median, and nine in ten by under 70."}, "notes": ["BoltzTraP2 interpolated the bands from 107 k-points that symmetry leaves distinct, and misses further points near the edges by about 5 meV.", "Each mass is that of one parabolic band with as many electrons and the same conductivity or Seebeck coefficient.", "The values without an axis are for grains of all orientations side by side.", "While one sign of carrier conducts, the coefficient depends on how the relaxation time changes with energy, and not on its length. The second set of values has scattering in proportion to the density of states, which in doped crystals missed measurements by more, nearly always falling short, and sometimes had the wrong sign.", "Doping only moves the Fermi level in the static crystal's bands, which is crude at 10²¹ per cm³. Phonon drag and polarons are left out, and whether the crystal can be so doped or so heated isn't calculated."], "caution": "Some of these results are doubtful; see the notes after them.", "values": {"net_doping_per_cm3": [1e+18, 1e+19, 1e+20, 1e+21], "seebeck_coefficient_microvolt_per_K": {"300 K": [-191, -77, -45, null], "600 K": [-311, -164, -84, null], "900 K": [-407, -238, -121, null]}, "seebeck_coefficient_with_scattering_by_density_of_states_microvolt_per_K": {"300 K": [-132, -11, -14, null], "600 K": [-214, -53, -19, null], "900 K": [-281, -105, -26, null]}, "seebeck_coefficient_by_axis_microvolt_per_K": {"a": {"300 K": [-194, -84, -44, null], "600 K": [-321, -174, -83, null], "900 K": [-417, -246, -119, null]}, "c": {"300 K": [-176, -39, -58, null], "600 K": [-262, -99, -102, null], "900 K": [-339, -176, -141, null]}}, "conductivity_over_relaxation_time_1e18_per_ohm_m_s": {"300 K": [0.3, 2.4, 16, null], "600 K": [0.25, 2.2, 15, null], "900 K": [0.21, 1.9, 14, null]}, "conductivity_over_relaxation_time_by_axis_1e18_per_ohm_m_s": {"a": {"300 K": [0.36, 3.0, 22, null], "600 K": [0.31, 2.8, 21, null], "900 K": [0.27, 2.5, 20, null]}, "c": {"300 K": [0.19, 1.1, 2.2, null], "600 K": [0.13, 0.83, 2.6, null], "900 K": [0.082, 0.62, 2.9, null]}}, "undoped_seebeck_coefficient_microvolt_per_K": {"600 K": -471, "900 K": -324}, "undoped_seebeck_coefficient_with_scattering_by_density_of_states_microvolt_per_K": {"600 K": -698, "900 K": -468}, "undoped_seebeck_coefficient_by_axis_microvolt_per_K": {"a": {"600 K": -524, "900 K": -389}, "c": {"600 K": -257, "900 K": -18}}, "undoped_conductivity_over_relaxation_time_1e18_per_ohm_m_s": {"600 K": 0.00066, "900 K": 0.02}, "undoped_conductivity_over_relaxation_time_by_axis_1e18_per_ohm_m_s": {"a": {"600 K": 0.0008, "900 K": 0.025}, "c": {"600 K": 0.0004, "900 K": 0.011}}, "undoped_carriers_of_each_sign_per_cm3": {"600 K": 2100000000000000.0, "900 K": 7.7e+16}, "fermi_level_above_the_conduction_band_bottom_eV": {"300 K": [0.03, 0.16, 0.37, null], "600 K": [-0.04, 0.12, 0.36, null], "900 K": [-0.13, 0.07, 0.33, null]}, "conductivity_mass_in_electron_masses": {"300 K": [0.094, 0.12, 0.18, null], "600 K": [0.11, 0.13, 0.19, null], "900 K": [0.14, 0.15, 0.2, null]}, "seebeck_mass_in_electron_masses": {"300 K": [0.088, 0.12, 0.32, null], "600 K": [0.12, 0.16, 0.32, null], "900 K": [0.17, 0.21, 0.33, null]}, "highest_power_factor_over_relaxation_time_1e10_W_per_m_K2_s": {"300 K": 3.4, "600 K": 11, "900 K": 21}, "doping_at_that_power_factor_per_cm3": {"300 K": 6e+19, "600 K": 8e+19, "900 K": 3e+20}, "seebeck_coefficient_at_that_power_factor_microvolt_per_K": {"300 K": -58, "600 K": -95, "900 K": -84}, "with_a_coefficient_of_at_least_100_microvolt_per_K": {"highest_power_factor_over_relaxation_time_1e10_W_per_m_K2_s": {"300 K": 1.3, "600 K": 11, "900 K": 21}, "doping_at_that_power_factor_per_cm3": {"300 K": 5e+18, "600 K": 7e+19, "900 K": 2e+20}, "seebeck_coefficient_at_that_power_factor_microvolt_per_K": {"300 K": -101, "600 K": -100, "900 K": -102}}, "gap_of_these_bands_eV": 0.84}, "structure": {"cell": {"a": 4.454, "c": 7.401}, "sites": [["Sr", "1a", 0, 0, 0], ["Cd", "2d", "1/3", "2/3", 0.3682], ["As", "2d", "1/3", "2/3", 0.7499]], "relaxed_in": "r²SCAN+rVV10", "starting_structure": "a calculated one from the Materials Project"}, "ground_state": {"method": "r²SCAN+rVV10", "program": "dft", "energy_above_hull_meV_per_atom": 0, "magnetic_order": "none"}, "notes_on_the_results": {"notes": ["The bands are r²SCAN's, corrected by a fit to HSE06's own levels at 52 k-points. Near the edges the fit misses a point that is left out of it by about 2 meV, on average.", "The bands have a gap of 0.84 eV, against a gap of 0.63 eV in r²SCAN with spin–orbit coupling. HSE06 was made self-consistent on a thin k-mesh, which can widen a narrow gap by about 0.05 eV.", "Within 0.3 eV of their bottom, the conduction bands have minima at Γ (one valley).", "The undoped values hang on the gap, and the coefficient above all on the assumption that electrons and holes have the same relaxation time. At 600 and 900 K they hold only for a perfect crystal, since a real one's defects can outnumber so few carriers. At 300 K the gap is too wide for the sums to give them.", "A null Seebeck coefficient at one doping is where the Fermi level would lie over 0.5 eV beyond the gap, which wasn't calculated.", "The highest power factor is sought among the dopings of 10¹⁷ to 10²¹ per cm³ that give the coefficient the carriers' own sign, and leave the Fermi level within 0.5 eV of the gap. At 900 K it is still rising at one of those limits. At 300, 600 and 900 K its coefficient is under 100 μV/K in size, so the carriers' own conduction of heat would leave a poor thermoelectric.", "The remaining notes are on the crystal's structure and ground state.", "At its size, the gap in r²SCAN+rVV10 is typically 20 to 40% too narrow, by our tests, and can be under half the real one."]}, "run_times": {"this_property": ["r²SCAN single point, 2 runs (5 atoms): 4 s (75 k-points) and 8 s (375 k-points) on 4 vCPUs (AMD EPYC).", "r²SCAN single point with band energies, 2 runs (5 atoms, 240 k-points): 6 s (bands at 3 k-points) and 12 s (bands at 139 k-points) on 4 vCPUs (AMD EPYC).", "r²SCAN+SOC single point with band energies, 2 runs (5 atoms, 196 k-points): 10 s (bands at 44 k-points) and 12 s (bands at 64 k-points) on 16 vCPUs (AMD EPYC).", "r²SCAN+SOC single point with band energies, 4 runs (5 atoms, 196 k-points): from 14 s (bands at 7 k-points) to 23 s (bands at 16 k-points) on 4 vCPUs (AMD EPYC), summing to 69 s.", "Gaussian-process model of a hybrid's correction to the bands, 3 runs: 1 s each on 4 vCPUs (AMD EPYC), summing to 3 s.", "HSE06+SOC single point with band energies, 2 runs (5 atoms, 36 k-points, light settings): 51 s (bands at 20 k-points) and 62 s (bands at 25 k-points) on 16 vCPUs (AMD EPYC).", "BoltzTraP2, band interpolation and Boltzmann transport (5 atoms, 6 bands, 107 irreducible k-points): 16 s on 4 vCPUs (AMD EPYC).", "BoltzTraP2, band interpolation and search for valleys (5 atoms, 6 bands, 107 irreducible k-points): 16 s on 4 vCPUs (AMD EPYC).", "Together these used 45 vCPU-minutes."]}}